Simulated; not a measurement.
{"material": "amorphous Hf₂Nb₂O₉ on 4H-SiC", "family": "amorphous insulators on GaN and silicon carbide", "design": {"channel": "4H-SiC", "host": "Hf", "guest": "Nb", "share": 0.5, "nitrogen": 0}, "what": "one periodic stack of partly crystallised Hf₂Nb₂O₉ and 4H-SiC(0001), with two interfaces", "formula": "Hf14Nb14C120H24O75Si120", "method": "Quenched from the melt with the learned potential PET-MAD, and partly relaxed in r²SCAN with the channel's inner planes held. The barriers use this stack's line-up, HSE06 edges for the channel, and dielectric-dependent PBE0 edges for the vibrating glass. The channel is two mirrored halves, whose backs are capped with hydrogen and face each other across a gap.", "check_against_measurements": {"summary": "Barriers for holes were compared with 18 photoemission values from three groups, mostly of simple oxides on GaN. A change of insulator within one group's values was 0.63 eV off, against 1.03 eV for predicting no change, but among the metal oxides alone it was hardly better than predicting no change. Barriers for electrons failed the same check (1.6 eV off, no better than no change), and oxynitrides, the interface's own dipole and the other properties are unchecked.", "properties": {"barrier for holes": {"bar": "missed, with an error in a change of 0.63 eV, where 0.5 was allowed and predicting no change gives 1.03", "least_change_taken_as_resolved": "0.65 eV"}}, "failed": {"barrier for electrons": "an error in a change of 1.63 eV, against a bar of 0.50 and 1.60 for predicting no change"}}, "known_limit": "Against 12 measured cases on GaN and SiC, ten of this method's conduction edges were within about 0.8 eV, as often high as low. MgO's was about 3 eV too low, and that of an oxide of Al and Ti 1.5 eV too high. So a change in the barrier for electrons between insulators was no better than predicting none.", "caveats": ["By our own rule, a cell is partly crystallised if its cations' strongest Bragg peak is over half a perfect crystal's. Glassy ones have 0.15 to 0.4 of it, and some lie between.", "The hybrid's gaps of these glasses can miss those of real films by about 2 eV either way. Silica's is 9.9 eV against a measured 8.9 (Afanas'ev and Stesmans, 2000), and MgO's barriers on GaN are 2.3 eV for holes and 0.1 for electrons, against a measured 1.2 and 2.8 (Supardan and colleagues, 2019)."], "against_photoemission": "This very pair wasn't compared. In the check's Al₂Hf₂O₇ on 4H-SiC, the insulator's conduction edge over the channel's valence edge is 0.24 eV below one group's measured value, and the barrier for holes is 1.01 eV above one group's measured value. In the check's HfO₂ on 4H-SiC, the insulator's conduction edge over the channel's valence edge is 0.23 eV above one group's measured value, and the barrier for holes is 0.57 eV above one group's measured value. This design may miss by another amount.", "quench_ps": 13.8, "partly_crystallised": true, "strongest_bragg_peak_of_the_cations": 0.54, "barriers_ev": {"electrons": 0.238, "holes": 2.111}, "r2scan_gap_at_one_k_point_ev": 2.065, "largest_force_left_ev_angstrom": 0.045, "structure_from_learned_potential": {"lattice_angstrom": [[9.228, 5.328, 0.0], [-9.228, 5.328, 0.0], [0.0, 0.0, 46.043]], "sites_fractional": [["Si", 0.0004, 0.504, 0.5962], ["Si", 0.1725, 0.836, 0.5947], ["Si", 0.0047, 0.0069, 0.5937], ["Si", 0.1708, 0.3358, 0.5963], ["Si", 0.3337, 0.6658, 0.5955], ["Si", 0.335, 0.1677, 0.5949], ["Si", 0.4976, 0.5022, 0.5967], ["Si", 0.6703, 0.833, 0.595], ["Si", 0.5023, 0.0025, 0.5946], ["Si", 0.6713, 0.3383, 0.5952], ["Si", 0.8339, 0.6691, 0.5952], ["Si", 0.8353, 0.1672, 0.5942], ["C", 0.1682, 0.6675, 0.5816], ["C", 0.3371, 0.003, 0.5808], ["C", 0.1708, 0.1712, 0.5809], ["C", 0.3328, 0.5006, 0.5813], ["C", 0.5023, 0.8344, 0.5825], ["C", 0.5023, 0.336, 0.5827], ["C", 0.6663, 0.6666, 0.5818], ["C", 0.8347, 0.001, 0.5808], ["C", 0.6694, 0.1693, 0.5816], ["C", 0.8351, 0.5033, 0.5811], ["C", 0.0032, 0.8369, 0.5823], ["C", 0.0025, 0.3355, 0.583], ["Si", 0.1667, 0.6664, 0.5407], ["Si", 0.334, 0.0006, 0.5402], ["Si", 0.1677, 0.1679, 0.5403], ["Si", 0.3329, 0.4997, 0.5407], ["Si", 0.5002, 0.8331, 0.5408], ["Si", 0.5004, 0.3342, 0.5411], ["Si", 0.6661, 0.6662, 0.5407], ["Si", 0.8333, 1.0, 0.5401], ["Si", 0.667, 0.1673, 0.5404], ["Si", 0.8335, 0.5005, 0.5405], ["Si", 0.0006, 0.8338, 0.5408], ["Si", 0.0008, 0.334, 0.5411], ["C", 0.1667, 0.5, 0.5269], ["C", 0.3333, 0.8333, 0.5269], ["C", 0.1667, 1.0, 0.5269], ["C", 0.3333, 0.3333, 0.5269], ["C", 0.5, 0.6667, 0.5269], ["C", 0.5, 0.1667, 0.5269], ["C", 0.6667, 0.5, 0.5269], ["C", 0.8333, 0.8333, 0.5269], ["C", 0.6667, 1.0, 0.5269], ["C", 0.8333, 0.3333, 0.5269], ["C", 0.0, 0.6667, 0.5269], ["C", 0.0, 0.1667, 0.5269], ["Si", 0.1667, 0.5, 0.4858], ["Si", 0.3333, 0.8333, 0.4858], ["Si", 0.1667, 1.0, 0.4858], ["Si", 0.3333, 0.3333, 0.4858], ["Si", 0.5, 0.6667, 0.4858], ["Si", 0.5, 0.1667, 0.4858], ["Si", 0.6667, 0.5, 0.4858], ["Si", 0.8333, 0.8333, 0.4858], ["Si", 0.6667, 1.0, 0.4858], ["Si", 0.8333, 0.3333, 0.4858], ["Si", 0.0, 0.6667, 0.4858], ["Si", 0.0, 0.1667, 0.4858], ["C", 0.1667, 0.6667, 0.4721], ["C", 0.3333, 0.0, 0.4721], ["C", 0.1667, 0.1667, 0.4721], ["C", 0.3333, 0.5, 0.4721], ["C", 0.5, 0.8333, 0.4721], ["C", 0.5, 0.3333, 0.4721], ["C", 0.6667, 0.6667, 0.4721], ["C", 0.8333, 0.0, 0.4721], ["C", 0.6667, 0.1667, 0.4721], ["C", 0.8333, 0.5, 0.4721], ["C", 0.0, 0.8333, 0.4721], ["C", 0.0, 0.3333, 0.4721], ["Si", 0.1667, 0.6667, 0.4311], ["Si", 0.3333, 0.0, 0.4311], ["Si", 0.1667, 0.1667, 0.4311], ["Si", 0.3333, 0.5, 0.4311], ["Si", 0.5, 0.8333, 0.4311], ["Si", 0.5, 0.3333, 0.4311], ["Si", 0.6667, 0.6667, 0.4311], ["Si", 0.8333, 0.0, 0.4311], ["Si", 0.6667, 0.1667, 0.4311], ["Si", 0.8333, 0.5, 0.4311], ["Si", 0.0, 0.8333, 0.4311], ["Si", 0.0, 0.3333, 0.4311], ["C", 1.0, 0.5, 0.4176], ["C", 0.1667, 0.8333, 0.4176], ["C", 0.0, 0.0, 0.4176], ["C", 0.1667, 0.3333, 0.4176], ["C", 0.3333, 0.6667, 0.4176], ["C", 0.3333, 0.1667, 0.4176], ["C", 0.5, 0.5, 0.4176], ["C", 0.6667, 0.8333, 0.4176], ["C", 0.5, 1.0, 0.4176], ["C", 0.6667, 0.3333, 0.4176], ["C", 0.8333, 0.6667, 0.4176], ["C", 0.8333, 0.1667, 0.4176], ["Si", 1.0, 0.5, 0.3764], ["Si", 0.1667, 0.8333, 0.3764], ["Si", 0.0, 0.0, 0.3764], ["Si", 0.1667, 0.3333, 0.3764], ["Si", 0.3333, 0.6667, 0.3764], ["Si", 0.3333, 0.1667, 0.3764], ["Si", 0.5, 0.5, 0.3764], ["Si", 0.6667, 0.8333, 0.3764], ["Si", 0.5, 1.0, 0.3764], ["Si", 0.6667, 0.3333, 0.3764], ["Si", 0.8333, 0.6667, 0.3764], ["Si", 0.8333, 0.1667, 0.3764], ["C", 0.1667, 0.6667, 0.3627], ["C", 0.3333, 0.0, 0.3627], ["C", 0.1667, 0.1667, 0.3627], ["C", 0.3333, 0.5, 0.3627], ["C", 0.5, 0.8333, 0.3627], ["C", 0.5, 0.3333, 0.3627], ["C", 0.6667, 0.6667, 0.3627], ["C", 0.8333, 0.0, 0.3627], ["C", 0.6667, 0.1667, 0.3627], ["C", 0.8333, 0.5, 0.3627], ["C", 0.0, 0.8333, 0.3627], ["C", 0.0, 0.3333, 0.3627], ["H", 0.1667, 0.6667, 0.3395], ["H", 0.3333, 0.0, 0.3395], ["H", 0.1667, 0.1667, 0.3395], ["H", 0.3333, 0.5, 0.3395], ["H", 0.5, 0.8333, 0.3395], ["H", 0.5, 0.3333, 0.3395], ["H", 0.6667, 0.6667, 0.3395], ["H", 0.8333, 0.0, 0.3395], ["H", 0.6667, 0.1667, 0.3395], ["H", 0.8333, 0.5, 0.3395], ["H", 0.0, 0.8333, 0.3395], ["H", 0.0, 0.3333, 0.3395], ["Si", 0.9997, 0.5017, 1.0], ["Si", 0.1668, 0.8349, 0.9994], ["Si", 0.9992, 0.0019, 0.0008], ["Si", 0.1641, 0.3338, 0.0006], ["Si", 0.3287, 0.6681, 0.9984], ["Si", 0.3311, 0.1699, 0.0001], ["Si", 0.4974, 0.4996, 0.9994], ["Si", 0.6672, 0.8371, 0.9997], ["Si", 0.4993, 0.0013, 0.9995], ["Si", 0.6655, 0.3365, 0.0004], ["Si", 0.8304, 0.6666, 0.0], ["Si", 0.8324, 0.1673, 0.0008], ["C", 0.1654, 0.6684, 0.0139], ["C", 0.3337, 0.003, 0.013], ["C", 0.1649, 0.1679, 0.0142], ["C", 0.3322, 0.502, 0.0129], ["C", 0.4982, 0.834, 0.0128], ["C", 0.4991, 0.335, 0.0139], ["C", 0.6644, 0.6676, 0.0131], ["C", 0.8326, 0.0016, 0.0145], ["C", 0.6651, 0.1687, 0.0132], ["C", 0.8324, 0.5019, 0.0135], ["C", 0.9981, 0.8327, 0.0131], ["C", 0.9983, 0.3339, 0.0139], ["Si", 0.1667, 0.6671, 0.0545], ["Si", 0.3336, 0.0004, 0.0543], ["Si", 0.1663, 0.1669, 0.0549], ["Si", 0.3333, 0.5007, 0.0542], ["Si", 0.4993, 0.8332, 0.0542], ["Si", 0.4998, 0.3336, 0.0547], ["Si", 0.6661, 0.6668, 0.0544], ["Si", 0.8332, 0.0003, 0.0549], ["Si", 0.666, 0.1669, 0.0546], ["Si", 0.8333, 0.5006, 0.0546], ["Si", 0.9996, 0.8327, 0.0544], ["Si", 0.9999, 0.3334, 0.0547], ["C", 0.1667, 0.5, 0.0682], ["C", 0.3333, 0.8333, 0.0682], ["C", 0.1667, 1.0, 0.0682], ["C", 0.3333, 0.3333, 0.0682], ["C", 0.5, 0.6667, 0.0682], ["C", 0.5, 0.1667, 0.0682], ["C", 0.6667, 0.5, 0.0682], ["C", 0.8333, 0.8333, 0.0682], ["C", 0.6667, 1.0, 0.0682], ["C", 0.8333, 0.3333, 0.0682], ["C", 0.0, 0.6667, 0.0682], ["C", 0.0, 0.1667, 0.0682], ["Si", 0.1667, 0.5, 0.1094], ["Si", 0.3333, 0.8333, 0.1094], ["Si", 0.1667, 1.0, 0.1094], ["Si", 0.3333, 0.3333, 0.1094], ["Si", 0.5, 0.6667, 0.1094], ["Si", 0.5, 0.1667, 0.1094], ["Si", 0.6667, 0.5, 0.1094], ["Si", 0.8333, 0.8333, 0.1094], ["Si", 0.6667, 1.0, 0.1094], ["Si", 0.8333, 0.3333, 0.1094], ["Si", 0.0, 0.6667, 0.1094], ["Si", 0.0, 0.1667, 0.1094], ["C", 0.1667, 0.6667, 0.1231], ["C", 0.3333, 0.0, 0.1231], ["C", 0.1667, 0.1667, 0.1231], ["C", 0.3333, 0.5, 0.1231], ["C", 0.5, 0.8333, 0.1231], ["C", 0.5, 0.3333, 0.1231], ["C", 0.6667, 0.6667, 0.1231], ["C", 0.8333, 0.0, 0.1231], ["C", 0.6667, 0.1667, 0.1231], ["C", 0.8333, 0.5, 0.1231], ["C", 0.0, 0.8333, 0.1231], ["C", 0.0, 0.3333, 0.1231], ["Si", 0.1667, 0.6667, 0.1641], ["Si", 0.3333, 0.0, 0.1641], ["Si", 0.1667, 0.1667, 0.1641], ["Si", 0.3333, 0.5, 0.1641], ["Si", 0.5, 0.8333, 0.1641], ["Si", 0.5, 0.3333, 0.1641], ["Si", 0.6667, 0.6667, 0.1641], ["Si", 0.8333, 0.0, 0.1641], ["Si", 0.6667, 0.1667, 0.1641], ["Si", 0.8333, 0.5, 0.1641], ["Si", 0.0, 0.8333, 0.1641], ["Si", 0.0, 0.3333, 0.1641], ["C", 1.0, 0.5, 0.1776], ["C", 0.1667, 0.8333, 0.1776], ["C", 0.0, 0.0, 0.1776], ["C", 0.1667, 0.3333, 0.1776], ["C", 0.3333, 0.6667, 0.1776], ["C", 0.3333, 0.1667, 0.1776], ["C", 0.5, 0.5, 0.1776], ["C", 0.6667, 0.8333, 0.1776], ["C", 0.5, 1.0, 0.1776], ["C", 0.6667, 0.3333, 0.1776], ["C", 0.8333, 0.6667, 0.1776], ["C", 0.8333, 0.1667, 0.1776], ["Si", 1.0, 0.5, 0.2187], ["Si", 0.1667, 0.8333, 0.2187], ["Si", 0.0, 0.0, 0.2187], ["Si", 0.1667, 0.3333, 0.2187], ["Si", 0.3333, 0.6667, 0.2187], ["Si", 0.3333, 0.1667, 0.2187], ["Si", 0.5, 0.5, 0.2187], ["Si", 0.6667, 0.8333, 0.2187], ["Si", 0.5, 1.0, 0.2187], ["Si", 0.6667, 0.3333, 0.2187], ["Si", 0.8333, 0.6667, 0.2187], ["Si", 0.8333, 0.1667, 0.2187], ["C", 0.1667, 0.6667, 0.2324], ["C", 0.3333, 0.0, 0.2324], ["C", 0.1667, 0.1667, 0.2324], ["C", 0.3333, 0.5, 0.2324], ["C", 0.5, 0.8333, 0.2324], ["C", 0.5, 0.3333, 0.2324], ["C", 0.6667, 0.6667, 0.2324], ["C", 0.8333, 0.0, 0.2324], ["C", 0.6667, 0.1667, 0.2324], ["C", 0.8333, 0.5, 0.2324], ["C", 0.0, 0.8333, 0.2324], ["C", 0.0, 0.3333, 0.2324], ["H", 0.1667, 0.6667, 0.2557], ["H", 0.3333, 0.0, 0.2557], ["H", 0.1667, 0.1667, 0.2557], ["H", 0.3333, 0.5, 0.2557], ["H", 0.5, 0.8333, 0.2557], ["H", 0.5, 0.3333, 0.2557], ["H", 0.6667, 0.6667, 0.2557], ["H", 0.8333, 0.0, 0.2557], ["H", 0.6667, 0.1667, 0.2557], ["H", 0.8333, 0.5, 0.2557], ["H", 0.0, 0.8333, 0.2557], ["H", 0.0, 0.3333, 0.2557], ["O", 0.6904, 0.4869, 0.6892], ["O", 0.1983, 0.535, 0.6844], ["O", 0.2857, 0.6062, 0.8117], ["Nb", 0.7355, 0.8139, 0.7603], ["Nb", 0.3451, 0.5319, 0.6608], ["Nb", 0.8261, 0.995, 0.6553], ["O", 0.3086, 0.9778, 0.9053], ["O", 0.8319, 0.8667, 0.7964], ["O", 0.4357, 0.686, 0.8684], ["O", 0.9754, 0.0255, 0.6816], ["O", 0.0614, 0.0093, 0.849], ["O", 0.8648, 0.8185, 0.733], ["O", 0.3237, 0.1879, 0.9653], ["O", 0.1999, 0.3884, 0.7803], ["O", 0.0339, 0.1938, 0.8195], ["O", 0.687, 0.1687, 0.9108], ["Nb", 0.7756, 0.4056, 0.7223], ["Hf", 0.5526, 0.3491, 0.8743], ["O", 0.0005, 0.4966, 0.9653], ["O", 0.3134, 0.6692, 0.9631], ["O", 0.5102, 0.8631, 0.9156], ["Hf", 0.1881, 0.2137, 0.7581], ["O", 0.8117, 0.6608, 0.9629], ["Hf", 0.0917, 0.4141, 0.8154], ["O", 0.9809, 0.8515, 0.9074], ["Hf", 0.8562, 0.8505, 0.9385], ["O", 0.3215, 0.1551, 0.6305], ["O", 0.2803, 0.6492, 0.7418], ["Hf", 0.8629, 0.5457, 0.6585], ["O", 0.678, 0.2862, 0.8585], ["Nb", 0.8217, 0.1721, 0.7698], ["O", 0.6526, 0.4508, 0.7418], ["O", 0.7147, 0.8367, 0.8588], ["O", 0.9877, 0.4266, 0.8501], ["Nb", 0.1624, 0.6598, 0.7132], ["O", 0.26, 0.1602, 0.795], ["Nb", 0.6782, 0.0414, 0.9365], ["O", 0.5631, 0.6511, 0.743], ["O", 0.3338, 0.351, 0.6814], ["Nb", 0.8487, 0.292, 0.8758], ["O", 0.5065, 0.0128, 0.6306], ["O", 0.698, 0.9557, 0.7522], ["Hf", 0.3709, 0.5702, 0.7673], ["O", 0.1662, 0.1656, 0.9115], ["O", 0.4789, 0.5069, 0.6313], ["Hf", 0.0482, 0.8917, 0.7096], ["Hf", 0.8502, 0.9971, 0.831], ["O", 0.6949, 0.8429, 0.631], ["O", 0.5009, 0.6309, 0.6852], ["Hf", 0.3119, 0.8409, 0.9341], ["O", 0.7493, 0.0701, 0.8048], ["O", 0.6701, 0.3572, 0.9643], ["O", 0.4904, 0.1213, 0.6793], ["O", 0.9274, 0.3552, 0.7875], ["Nb", 0.3354, 0.9517, 0.6605], ["O", 0.6865, 0.3403, 0.631], ["O", 0.1994, 0.8449, 0.6295], ["O", 0.7253, 0.2289, 0.7411], ["O", 0.1811, 0.3322, 0.6327], ["O", 0.3144, 0.8135, 0.6854], ["O", 0.1812, 0.6694, 0.9129], ["O", 0.4961, 0.4859, 0.9635], ["O", 0.8164, 0.1585, 0.9652], ["Nb", 0.6056, 0.7819, 0.8928], ["Nb", 0.4362, 0.5846, 0.8352], ["O", 0.5458, 0.5014, 0.8512], ["O", 0.9711, 0.5197, 0.7308], ["O", 0.6574, 0.67, 0.9159], ["Hf", 0.5237, 0.4899, 0.7116], ["O", 0.5349, 0.6498, 0.7993], ["O", 0.9904, 0.5102, 0.6312], ["O", 0.0073, 0.0345, 0.6291], ["Hf", 0.6719, 0.1836, 0.6594], ["Hf", 0.1895, 0.1724, 0.6593], ["O", 0.266, 0.3907, 0.8392], ["O", 0.3418, 0.1917, 0.8606], ["O", 0.7342, 0.4679, 0.9034], ["O", 0.7142, 0.0335, 0.6791], ["O", 0.8247, 0.1516, 0.6309], ["O", 0.336, 0.6571, 0.6309], ["O", 0.1659, 0.3385, 0.9647], ["O", 0.843, 0.1284, 0.8635], ["O", 0.6843, 0.8532, 0.9645], ["Nb", 0.2091, 0.1869, 0.8315], ["O", 0.1606, 0.8176, 0.7305], ["O", 0.8317, 0.6675, 0.6304], ["Nb", 0.6592, 0.4856, 0.9376], ["O", 0.0031, 0.6931, 0.6855], ["O", 0.9936, 0.9952, 0.9656], ["Hf", 0.1555, 0.0029, 0.8898], ["O", 0.5057, 0.9984, 0.9631], ["O", 0.1987, 0.9987, 0.676], ["Hf", 0.1301, 0.4936, 0.9339], ["O", 0.477, 0.3472, 0.9162], ["O", 0.9779, 0.1611, 0.7555], ["O", 0.1669, 0.0812, 0.728], ["O", 0.3563, 0.3947, 0.7411], ["O", 0.8195, 0.35, 0.6829], ["O", 0.9709, 0.3558, 0.9084], ["Nb", 0.295, 0.3097, 0.9362], ["O", 0.1787, 0.8438, 0.9645], ["O", 0.2949, 0.4629, 0.9179], ["O", 0.7778, 0.9587, 0.9135]]}, "structure_after_r2scan": {"lattice_angstrom": [[9.228, 5.328, 0.0], [-9.228, 5.328, 0.0], [0.0, 0.0, 46.043]], "sites_fractional": [["Si", 0.9994, 0.5008, 0.5962], ["Si", 0.1711, 0.8332, 0.5947], ["Si", 0.0028, 0.0041, 0.5937], ["Si", 0.1696, 0.3331, 0.5962], ["Si", 0.3327, 0.6631, 0.5954], ["Si", 0.3336, 0.1644, 0.5948], ["Si", 0.4967, 0.4992, 0.5964], ["Si", 0.6687, 0.8302, 0.5946], ["Si", 0.5004, 0.9994, 0.5944], ["Si", 0.6701, 0.3353, 0.5953], ["Si", 0.8329, 0.666, 0.5953], ["Si", 0.8342, 0.1642, 0.5943], ["C", 0.1672, 0.665, 0.5817], ["C", 0.3356, 0.0003, 0.5808], ["C", 0.1696, 0.1685, 0.581], ["C", 0.332, 0.4983, 0.5812], ["C", 0.5011, 0.832, 0.5824], ["C", 0.5011, 0.3332, 0.5828], ["C", 0.6657, 0.6641, 0.5818], ["C", 0.8334, 0.9986, 0.5808], ["C", 0.6681, 0.1666, 0.5817], ["C", 0.8342, 0.5007, 0.5812], ["C", 0.002, 0.8345, 0.5825], ["C", 0.0014, 0.3328, 0.583], ["Si", 0.1665, 0.6659, 0.5407], ["Si", 0.3337, 0.0002, 0.5402], ["Si", 0.1675, 0.1675, 0.5403], ["Si", 0.3327, 0.4993, 0.5406], ["Si", 0.5, 0.8327, 0.5408], ["Si", 0.5002, 0.3336, 0.5411], ["Si", 0.666, 0.6657, 0.5407], ["Si", 0.8331, 0.9996, 0.5401], ["Si", 0.6669, 0.1668, 0.5405], ["Si", 0.8334, 0.5001, 0.5406], ["Si", 0.0003, 0.8333, 0.5408], ["Si", 0.0006, 0.3335, 0.5411], ["C", 0.1667, 0.5, 0.5269], ["C", 0.3333, 0.8333, 0.5269], ["C", 0.1667, 1.0, 0.5269], ["C", 0.3333, 0.3333, 0.5269], ["C", 0.5, 0.6667, 0.5269], ["C", 0.5, 0.1667, 0.5269], ["C", 0.6667, 0.5, 0.5269], ["C", 0.8333, 0.8333, 0.5269], ["C", 0.6667, 1.0, 0.5269], ["C", 0.8333, 0.3333, 0.5269], ["C", 0.0, 0.6667, 0.5269], ["C", 0.0, 0.1667, 0.5269], ["Si", 0.1667, 0.5, 0.4858], ["Si", 0.3333, 0.8333, 0.4858], ["Si", 0.1667, 1.0, 0.4858], ["Si", 0.3333, 0.3333, 0.4858], ["Si", 0.5, 0.6667, 0.4858], ["Si", 0.5, 0.1667, 0.4858], ["Si", 0.6667, 0.5, 0.4858], ["Si", 0.8333, 0.8333, 0.4858], ["Si", 0.6667, 1.0, 0.4858], ["Si", 0.8333, 0.3333, 0.4858], ["Si", 0.0, 0.6667, 0.4858], ["Si", 0.0, 0.1667, 0.4858], ["C", 0.1667, 0.6667, 0.4721], ["C", 0.3333, 0.0, 0.4721], ["C", 0.1667, 0.1667, 0.4721], ["C", 0.3333, 0.5, 0.4721], ["C", 0.5, 0.8333, 0.4721], ["C", 0.5, 0.3333, 0.4721], ["C", 0.6667, 0.6667, 0.4721], ["C", 0.8333, 0.0, 0.4721], ["C", 0.6667, 0.1667, 0.4721], ["C", 0.8333, 0.5, 0.4721], ["C", 0.0, 0.8333, 0.4721], ["C", 0.0, 0.3333, 0.4721], ["Si", 0.1667, 0.6667, 0.4311], ["Si", 0.3333, 0.0, 0.4311], ["Si", 0.1667, 0.1667, 0.4311], ["Si", 0.3333, 0.5, 0.4311], ["Si", 0.5, 0.8333, 0.4311], ["Si", 0.5, 0.3333, 0.4311], ["Si", 0.6667, 0.6667, 0.4311], ["Si", 0.8333, 0.0, 0.4311], ["Si", 0.6667, 0.1667, 0.4311], ["Si", 0.8333, 0.5, 0.4311], ["Si", 0.0, 0.8333, 0.4311], ["Si", 0.0, 0.3333, 0.4311], ["C", 1.0, 0.5, 0.4176], ["C", 0.1667, 0.8333, 0.4176], ["C", 0.0, 0.0, 0.4176], ["C", 0.1667, 0.3333, 0.4176], ["C", 0.3333, 0.6667, 0.4176], ["C", 0.3333, 0.1667, 0.4176], ["C", 0.5, 0.5, 0.4176], ["C", 0.6667, 0.8333, 0.4176], ["C", 0.5, 1.0, 0.4176], ["C", 0.6667, 0.3333, 0.4176], ["C", 0.8333, 0.6667, 0.4176], ["C", 0.8333, 0.1667, 0.4176], ["Si", 1.0, 0.5, 0.3764], ["Si", 0.1667, 0.8333, 0.3764], ["Si", 0.0, 0.0, 0.3764], ["Si", 0.1667, 0.3333, 0.3764], ["Si", 0.3333, 0.6667, 0.3764], ["Si", 0.3333, 0.1667, 0.3764], ["Si", 0.5, 0.5, 0.3764], ["Si", 0.6667, 0.8333, 0.3764], ["Si", 0.5, 1.0, 0.3764], ["Si", 0.6667, 0.3333, 0.3764], ["Si", 0.8333, 0.6667, 0.3764], ["Si", 0.8333, 0.1667, 0.3764], ["C", 0.1667, 0.6667, 0.3627], ["C", 0.3333, 0.0, 0.3627], ["C", 0.1667, 0.1667, 0.3627], ["C", 0.3333, 0.5, 0.3627], ["C", 0.5, 0.8333, 0.3627], ["C", 0.5, 0.3333, 0.3627], ["C", 0.6667, 0.6667, 0.3627], ["C", 0.8333, 0.0, 0.3627], ["C", 0.6667, 0.1667, 0.3627], ["C", 0.8333, 0.5, 0.3627], ["C", 0.0, 0.8333, 0.3627], ["C", 0.0, 0.3333, 0.3627], ["H", 0.1667, 0.6667, 0.3395], ["H", 0.3333, 0.0, 0.3395], ["H", 0.1667, 0.1667, 0.3395], ["H", 0.3333, 0.5, 0.3395], ["H", 0.5, 0.8333, 0.3395], ["H", 0.5, 0.3333, 0.3395], ["H", 0.6667, 0.6667, 0.3395], ["H", 0.8333, 0.0, 0.3395], ["H", 0.6667, 0.1667, 0.3395], ["H", 0.8333, 0.5, 0.3395], ["H", 0.0, 0.8333, 0.3395], ["H", 0.0, 0.3333, 0.3395], ["Si", 0.9999, 0.5004, 0.0001], ["Si", 0.1667, 0.8335, 0.9995], ["Si", 0.9989, 0.0004, 0.0008], ["Si", 0.164, 0.332, 0.0008], ["Si", 0.3288, 0.6664, 0.9988], ["Si", 0.331, 0.1683, 0.0002], ["Si", 0.4973, 0.4977, 0.9995], ["Si", 0.6672, 0.8357, 0.9998], ["Si", 0.4992, 0.9996, 0.9997], ["Si", 0.6656, 0.3348, 0.0008], ["Si", 0.8305, 0.6651, 0.0003], ["Si", 0.8323, 0.166, 0.0009], ["C", 0.1653, 0.6672, 0.014], ["C", 0.3337, 0.0017, 0.013], ["C", 0.1646, 0.1663, 0.0142], ["C", 0.3323, 0.5005, 0.0128], ["C", 0.4984, 0.8326, 0.0128], ["C", 0.4991, 0.3334, 0.014], ["C", 0.6642, 0.6662, 0.0129], ["C", 0.8327, 0.0005, 0.0144], ["C", 0.665, 0.1673, 0.0132], ["C", 0.8327, 0.5006, 0.0135], ["C", 0.9982, 0.8317, 0.0131], ["C", 0.9983, 0.3326, 0.0138], ["Si", 0.1666, 0.6668, 0.0545], ["Si", 0.3337, 0.0003, 0.0543], ["Si", 0.1661, 0.1665, 0.0549], ["Si", 0.3334, 0.5004, 0.0543], ["Si", 0.4994, 0.8329, 0.0542], ["Si", 0.4997, 0.3333, 0.0547], ["Si", 0.6659, 0.6665, 0.0544], ["Si", 0.8333, 0.0001, 0.0549], ["Si", 0.6659, 0.1666, 0.0546], ["Si", 0.8334, 0.5005, 0.0547], ["Si", 0.9995, 0.8325, 0.0544], ["Si", 0.9999, 0.333, 0.0547], ["C", 0.1667, 0.5, 0.0682], ["C", 0.3333, 0.8333, 0.0682], ["C", 0.1667, 1.0, 0.0682], ["C", 0.3333, 0.3333, 0.0682], ["C", 0.5, 0.6667, 0.0682], ["C", 0.5, 0.1667, 0.0682], ["C", 0.6667, 0.5, 0.0682], ["C", 0.8333, 0.8333, 0.0682], ["C", 0.6667, 1.0, 0.0682], ["C", 0.8333, 0.3333, 0.0682], ["C", 0.0, 0.6667, 0.0682], ["C", 0.0, 0.1667, 0.0682], ["Si", 0.1667, 0.5, 0.1094], ["Si", 0.3333, 0.8333, 0.1094], ["Si", 0.1667, 1.0, 0.1094], ["Si", 0.3333, 0.3333, 0.1094], ["Si", 0.5, 0.6667, 0.1094], ["Si", 0.5, 0.1667, 0.1094], ["Si", 0.6667, 0.5, 0.1094], ["Si", 0.8333, 0.8333, 0.1094], ["Si", 0.6667, 1.0, 0.1094], ["Si", 0.8333, 0.3333, 0.1094], ["Si", 0.0, 0.6667, 0.1094], ["Si", 0.0, 0.1667, 0.1094], ["C", 0.1667, 0.6667, 0.1231], ["C", 0.3333, 0.0, 0.1231], ["C", 0.1667, 0.1667, 0.1231], ["C", 0.3333, 0.5, 0.1231], ["C", 0.5, 0.8333, 0.1231], ["C", 0.5, 0.3333, 0.1231], ["C", 0.6667, 0.6667, 0.1231], ["C", 0.8333, 0.0, 0.1231], ["C", 0.6667, 0.1667, 0.1231], ["C", 0.8333, 0.5, 0.1231], ["C", 0.0, 0.8333, 0.1231], ["C", 0.0, 0.3333, 0.1231], ["Si", 0.1667, 0.6667, 0.1641], ["Si", 0.3333, 0.0, 0.1641], ["Si", 0.1667, 0.1667, 0.1641], ["Si", 0.3333, 0.5, 0.1641], ["Si", 0.5, 0.8333, 0.1641], ["Si", 0.5, 0.3333, 0.1641], ["Si", 0.6667, 0.6667, 0.1641], ["Si", 0.8333, 0.0, 0.1641], ["Si", 0.6667, 0.1667, 0.1641], ["Si", 0.8333, 0.5, 0.1641], ["Si", 0.0, 0.8333, 0.1641], ["Si", 0.0, 0.3333, 0.1641], ["C", 1.0, 0.5, 0.1776], ["C", 0.1667, 0.8333, 0.1776], ["C", 0.0, 0.0, 0.1776], ["C", 0.1667, 0.3333, 0.1776], ["C", 0.3333, 0.6667, 0.1776], ["C", 0.3333, 0.1667, 0.1776], ["C", 0.5, 0.5, 0.1776], ["C", 0.6667, 0.8333, 0.1776], ["C", 0.5, 1.0, 0.1776], ["C", 0.6667, 0.3333, 0.1776], ["C", 0.8333, 0.6667, 0.1776], ["C", 0.8333, 0.1667, 0.1776], ["Si", 1.0, 0.5, 0.2187], ["Si", 0.1667, 0.8333, 0.2187], ["Si", 0.0, 0.0, 0.2187], ["Si", 0.1667, 0.3333, 0.2187], ["Si", 0.3333, 0.6667, 0.2187], ["Si", 0.3333, 0.1667, 0.2187], ["Si", 0.5, 0.5, 0.2187], ["Si", 0.6667, 0.8333, 0.2187], ["Si", 0.5, 1.0, 0.2187], ["Si", 0.6667, 0.3333, 0.2187], ["Si", 0.8333, 0.6667, 0.2187], ["Si", 0.8333, 0.1667, 0.2187], ["C", 0.1667, 0.6667, 0.2324], ["C", 0.3333, 0.0, 0.2324], ["C", 0.1667, 0.1667, 0.2324], ["C", 0.3333, 0.5, 0.2324], ["C", 0.5, 0.8333, 0.2324], ["C", 0.5, 0.3333, 0.2324], ["C", 0.6667, 0.6667, 0.2324], ["C", 0.8333, 0.0, 0.2324], ["C", 0.6667, 0.1667, 0.2324], ["C", 0.8333, 0.5, 0.2324], ["C", 0.0, 0.8333, 0.2324], ["C", 0.0, 0.3333, 0.2324], ["H", 0.1667, 0.6667, 0.2557], ["H", 0.3333, 0.0, 0.2557], ["H", 0.1667, 0.1667, 0.2557], ["H", 0.3333, 0.5, 0.2557], ["H", 0.5, 0.8333, 0.2557], ["H", 0.5, 0.3333, 0.2557], ["H", 0.6667, 0.6667, 0.2557], ["H", 0.8333, 0.0, 0.2557], ["H", 0.6667, 0.1667, 0.2557], ["H", 0.8333, 0.5, 0.2557], ["H", 0.0, 0.8333, 0.2557], ["H", 0.0, 0.3333, 0.2557], ["O", 0.6927, 0.4814, 0.6892], ["O", 0.1935, 0.5248, 0.6838], ["O", 0.3034, 0.5986, 0.8102], ["Nb", 0.7334, 0.7884, 0.7642], ["Nb", 0.3412, 0.5229, 0.6597], ["Nb", 0.8208, 0.9848, 0.6552], ["O", 0.3129, 0.9749, 0.9059], ["O", 0.8413, 0.8549, 0.7992], ["O", 0.4358, 0.6693, 0.8679], ["O", 0.9621, 0.0023, 0.6822], ["O", 0.0718, 0.0025, 0.8494], ["O", 0.8676, 0.7979, 0.7369], ["O", 0.3237, 0.185, 0.9653], ["O", 0.2031, 0.3767, 0.7795], ["O", 0.0461, 0.1887, 0.8213], ["O", 0.6913, 0.1605, 0.9107], ["Nb", 0.7714, 0.3871, 0.7222], ["Hf", 0.5627, 0.3461, 0.8745], ["O", 0.0011, 0.495, 0.9653], ["O", 0.3141, 0.6666, 0.9633], ["O", 0.5075, 0.8546, 0.9155], ["Hf", 0.1924, 0.2011, 0.7582], ["O", 0.812, 0.6578, 0.9631], ["Hf", 0.1039, 0.4057, 0.8153], ["O", 0.9846, 0.8498, 0.9082], ["Hf", 0.8564, 0.8466, 0.9388], ["O", 0.3181, 0.1484, 0.6305], ["O", 0.2759, 0.6322, 0.7411], ["Hf", 0.8607, 0.538, 0.6581], ["O", 0.6899, 0.2841, 0.859], ["Nb", 0.8267, 0.1579, 0.7709], ["O", 0.6384, 0.4197, 0.7408], ["O", 0.7083, 0.8274, 0.8582], ["O", 0.9995, 0.4158, 0.8502], ["Nb", 0.1585, 0.6485, 0.7126], ["O", 0.2653, 0.1468, 0.7948], ["Nb", 0.6784, 0.0341, 0.9372], ["O", 0.5651, 0.6348, 0.7415], ["O", 0.3295, 0.3396, 0.6808], ["Nb", 0.858, 0.2845, 0.8762], ["O", 0.5019, 0.0069, 0.6305], ["O", 0.7004, 0.9329, 0.7565], ["Hf", 0.374, 0.558, 0.7657], ["O", 0.1719, 0.1645, 0.9114], ["O", 0.4774, 0.5008, 0.6311], ["Hf", 0.0407, 0.8758, 0.7103], ["Hf", 0.8603, 0.9891, 0.8324], ["O", 0.6894, 0.8359, 0.6307], ["O", 0.4957, 0.6189, 0.6845], ["Hf", 0.3116, 0.8361, 0.9346], ["O", 0.759, 0.0617, 0.8069], ["O", 0.6699, 0.3531, 0.9646], ["O", 0.488, 0.1137, 0.6793], ["O", 0.936, 0.3415, 0.7881], ["Nb", 0.3312, 0.9443, 0.6606], ["O", 0.6851, 0.3354, 0.6311], ["O", 0.1962, 0.8399, 0.6296], ["O", 0.7328, 0.214, 0.7418], ["O", 0.1805, 0.3281, 0.6326], ["O", 0.3114, 0.8039, 0.6849], ["O", 0.1797, 0.6653, 0.9133], ["O", 0.4968, 0.4828, 0.9634], ["O", 0.8164, 0.1551, 0.9652], ["Nb", 0.6025, 0.7737, 0.8931], ["Nb", 0.4551, 0.5838, 0.8338], ["O", 0.5599, 0.4971, 0.8502], ["O", 0.9655, 0.511, 0.7305], ["O", 0.6577, 0.6643, 0.916], ["Hf", 0.5204, 0.4761, 0.7101], ["O", 0.5532, 0.6453, 0.7966], ["O", 0.9886, 0.5034, 0.6312], ["O", 0.0042, 0.0308, 0.6293], ["Hf", 0.6677, 0.1743, 0.6587], ["Hf", 0.185, 0.1616, 0.6589], ["O", 0.2875, 0.3865, 0.8368], ["O", 0.3536, 0.1877, 0.8608], ["O", 0.7392, 0.4665, 0.9042], ["O", 0.7085, 0.0241, 0.6786], ["O", 0.8225, 0.1453, 0.6308], ["O", 0.3348, 0.6525, 0.6309], ["O", 0.1664, 0.335, 0.9648], ["O", 0.8554, 0.1206, 0.8654], ["O", 0.6839, 0.8509, 0.9644], ["Nb", 0.2211, 0.1791, 0.8314], ["O", 0.1617, 0.8073, 0.7303], ["O", 0.8305, 0.6613, 0.6306], ["Nb", 0.6608, 0.4821, 0.9382], ["O", 0.0027, 0.686, 0.6852], ["O", 0.9924, 0.9923, 0.9654], ["Hf", 0.1596, 0.9993, 0.8906], ["O", 0.5059, 0.9949, 0.9631], ["O", 0.195, 0.9912, 0.6764], ["Hf", 0.1327, 0.4915, 0.9347], ["O", 0.4802, 0.3442, 0.9159], ["O", 0.9806, 0.1457, 0.7565], ["O", 0.1629, 0.0657, 0.7282], ["O", 0.3548, 0.3805, 0.7401], ["O", 0.8146, 0.3378, 0.6828], ["O", 0.9743, 0.3508, 0.9093], ["Nb", 0.2991, 0.3088, 0.9365], ["O", 0.1783, 0.841, 0.9645], ["O", 0.2993, 0.4633, 0.9185], ["O", 0.7757, 0.9503, 0.9133]]}, "definitions": "The barrier for holes is the channel's valence edge less the insulator's, and that for electrons is the insulator's conduction edge less the channel's. By our own rule, the glass's valence edge passes over one filled level for every 20 anions, which in oxides usually puts it 0.2 to 0.7 eV under the highest, and with nitrogen can put it further. Its conduction edge passes over up to as many empty levels that are spread over fewer than ten atoms.", "run_times": ["r²SCAN and HSE06 on the channel's crystal (8 atoms): 8 s on 16 vCPUs (Intel Xeon).", "melt, quench and vibrations of the glass with PET-MAD, 6 runs (104 atoms): 812 to 905 s each on 4 vCPUs (Intel Xeon).", "r²SCAN relaxation of the glass in the DFT code, 6 runs (104 atoms): 256 to 833 s each on 16 vCPUs (AMD EPYC, Intel Xeon).", "levels of the glass in the DFT code, once with HSE06 and twice with dielectric-dependent PBE0, 6 runs (104 atoms): 394 to 778 s each on 16 vCPUs (AMD EPYC, Intel Xeon).", "melt and quench of the insulator on the channel with PET-MAD, 10 runs (271 atoms): 576 to 1,947 s each on 16 vCPUs (AMD EPYC, Intel Xeon).", "r²SCAN relaxation of the stack in the DFT code, 10 runs (367 atoms): 253 to 1,104 s each on 16 vCPUs (AMD EPYC, Intel Xeon)."]}